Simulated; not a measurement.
{"formula": "PaCl4", "space_group": "I4_1/amd", "property": "relaxed structure and formation energy", "method": {"name": "r²SCAN+rVV10", "program": "dft", "known_error": "On compounds of Pa to Cm in our tests, with or without rVV10, it missed over 50 measured formation enthalpies by 0.07 to 0.08 eV per atom and 147 volumes by 2.2% on average."}, "notes": ["A learned potential took the relaxation's first steps, and DFT finished it. No distortion of lower symmetry was looked for, except any that an order of spins or orbitals brings, so the crystal may be unstable against one.", "The values with spin–orbit coupling rest on a further run, with no atom moved and the spins started along c. All the others leave it out. With Pa to Cm we haven't tested the coupling's effect on the formation energy against measurement, and it can differ much between functionals and between programs.", "The hull is built from a list of measured and predicted phases of these elements, in the same method. Most of those were relaxed by a learned potential and then loosely by DFT, which in a few left the potential's cell as it was.", "In our tests the cohesive energies of Th to Cm missed by up to 1 eV per atom.", "The formation energy is relative to tetragonal Pa and Cl₂ molecules.", "Few compounds of Pa have been made, so a missing competing phase is likelier than usual.", "A partly filled 5f shell has several states in r²SCAN, and a calculation can end in one that is up to 0.1 eV per atom above the lowest, with another gap and another ranking of the magnetic orders.", "The moments on protactinium are the spins alone, without the orbital moment, which opposes the spin and is usually as large or larger. The real moments on protactinium, and their order, may be quite different, or they may vanish.", "Protactinium has no stable isotope, so this crystal is radioactive.", "With spin–orbit coupling a gap in r²SCAN+rVV10 is usually too narrow, so it needn't be nearer the real one than the gap without.", "r²SCAN+rVV10 can choose the wrong magnetic order, or give one to a crystal that really has none."], "structure": {"origin_choice": 2, "cell": {"a": 8.384, "c": 7.481}, "sites": [["Pa", "4a", 0, 0.75, 0.125], ["Cl", "16h", 0, 0.0619, 0.2009]], "relaxed_in": "r²SCAN+rVV10", "before_relaxation": {"source": "a measured one from the Crystallography Open Database", "space_group": "I4_1/amd", "origin_choice": 2, "cell": {"a": 8.377, "c": 7.481}, "sites": [["Pa", "4a", 0, 0.75, 0.125], ["Cl", "16h", 0, 0.057, 0.205]]}}, "values": {"formation_energy_eV_per_atom": -2.295, "energy_above_hull_meV_per_atom": 0, "cohesive_energy_eV_per_atom": 4.72, "band_gap_eV": 0.86, "gap_is_direct": false, "least_direct_gap_eV": 0.88, "density_g_per_cm3": 4.71, "volume_Å3_per_atom": 26.29, "magnetic_order": "antiferromagnetic", "kind_of_order_is_decided_in_this_method": true, "net_moment_μB_per_formula_unit": 0.0, "formation_energy_with_spin_orbit_eV_per_atom": -2.291, "band_gap_with_spin_orbit_eV": 0.72, "dimensions_of_bonding": 3, "is_polar": false, "nearest_neighbours_Å": {"Pa–Cl": 2.68}, "neighbours": {"Pa": "8 Cl (4 at 2.68 and 4 at 2.90 Å) [distorted PaCl₈ triangular dodecahedron]", "Cl": "2 Pa at 2.68 and 2.90 Å (111° apart)"}, "lowest_mixture_of_other_formulas": [{"formula": "PaCl5", "space_group": "C2/c", "share_of_atoms": 0.6, "formation_energy_eV_per_atom": -2.158, "structure_is_from": "the Materials Project"}, {"formula": "PaCl3", "space_group": "P6_3/m", "share_of_atoms": 0.4, "formation_energy_eV_per_atom": -2.192, "structure_is_by_analogy": true}], "energy_above_that_mixture_meV_per_atom": -123}, "measured": ["Measured at an unlisted temperature: a = 8.377 Å and c = 7.481 Å (Journal of the Chemical Society. Dalton Transactions, Inorganic Chemistry, page 686, 1973; COD 4031206). The relaxed volume is 0.2% larger. In the measured cell, the relaxed fractional coordinates put every atom within 0.06 Å of its measured place.", "The measured enthalpy of formation is −2.166 ± 0.027 eV per atom, at 298 K, from enthalpies of solution, taken here to be of the form with space group I4_1/amd (Fuger and Brown, Journal of the Chemical Society, Dalton Transactions, 1975).", "A measured enthalpy of formation is usually for about 298 K, and from the elements in their standard states. It includes zero-point motion and the heat that the compound and its elements take up from 0 K, which a calculated formation energy leaves out.", "Measured: density 4.72 g/cm³ (ThCl4 type, body-centred tetragonal, X-ray density, X-ray diffraction).", "Measured: density 4.72 g/cm³ (tetragonal).", "Measured: formation enthalpy -1043.1 kJ/mol (298 K).", "Measured: formation enthalpy -1045 kJ/mol (298 K).", "Measured: formation enthalpy -1043.1 kJ/mol, or -2.1622 eV/atom (298 K).", "Measured: volume 26.25 Å³/atom (diffraction)."], "notes_on_the_results": {"notes": ["Through its 8 Cl, Pa shares edges with 4 Pa.", "Another structure of this formula, one built by analogy with a form of ThCl₄, in space group I4_1/a, lies 2 meV per atom below the crystal, which counts as a tie, and its volume is about 3% smaller.", "The relaxed crystal is itself among the listed phases, one from the Materials Project, and the Materials Project or the COD lists a sample in its space group.", "The band gap is indirect, from the zone-boundary point k = (1, 0, 0) to a point near k = (0, 0, 0.52). The least direct gap lies at a point near k = (0, 0, 0.67). r²SCAN puts the filled 5f levels of protactinium too high and the empty ones too low, so the real gap may be much wider than r²SCAN's, as it was by 1.5 to 2 eV in our tests of three dioxides. Here k is in the reciprocal axes of the conventional cell."]}, "run_times": {"relaxation_and_ground_state": ["r²SCAN+rVV10 single point, 7 runs (10 atoms): from 13 s (45 k-points, light settings) to 83 s (192 k-points, spin-polarised) on 4 vCPUs (AMD EPYC), summing to 4.5 min.", "r²SCAN+rVV10 single point, 5 runs (spin-polarised): from 19 s to 46 s (both of those: 20 atoms, 32 k-points, light settings) on 16 vCPUs (AMD EPYC), summing to 2.1 min.", "r²SCAN+rVV10 relaxation (10 atoms, 72 k-points, spin-polarised, 5 steps): 40 s on 16 vCPUs (AMD EPYC).", "r²SCAN+rVV10 single point with band energies, 2 runs (10 atoms, 192 k-points, spin-polarised): 43 s (bands at 19 k-points) and 44 s (bands at 60 k-points) on 16 vCPUs (AMD EPYC).", "r²SCAN+rVV10 single point with band energies (10 atoms, 45 k-points, bands at 11 k-points, spin-polarised): 46 s on 4 vCPUs (AMD EPYC).", "r²SCAN+rVV10+SOC single point with band energies, 2 runs (10 atoms, 45 k-points): 59 s (bands at 11 k-points) and 1.9 min (with a search for the band edges over many further k-points) on 16 vCPUs (AMD EPYC).", "Together these used 2.3 vCPU-hours."]}}